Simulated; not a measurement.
{"formula": "Ba3BiIr2O9", "space_group": "C2/c", "property": "magnetic ground state among collinear orders", "method": {"name": "r²SCAN", "program": "dft", "known_error": "On insulators without a U in our tests, it told rightly whether a magnet has a net moment or is an antiferromagnet in 124 of 135, missed measured ordered moments by 0.4 μB on average, and gave an order to 9 of 22 that really have none. Its competing phases and elements may have used one too. Put on one zero, their energies agreed within 0.13 meV per atom in nine of ten, but about one magnetic run in fifty ended in another state."}, "notes": ["The moments are spins alone, and a site's is that within a sphere whose radius is about 0.4 of its atom's shortest bond.", "A label such as O1 counts that element's sites, in the structure's order.", "The values with spin–orbit coupling rest on a further run, with no atom moved and the spins started along c. All the others leave it out."], "caution": "Some of these results are doubtful; see the notes after them.", "values": {"magnetic_order": "antiferromagnetic", "kind_of_order_is_decided_in_this_method": true, "net_moment_μB_per_formula_unit": 0.0, "site_moments_μB": {"Ir": [0.19, -0.19], "O1": [0.12, -0.12], "O2": [0.04, -0.04], "O5": [0.05, -0.05]}, "with_spin_orbit": {"sizes_of_spin_moments_μB": {"Ir": 0.15}}, "without_it_on_the_same_k_points": {"sizes_of_spin_moments_μB": {"Ir": 0.19}}, "list_of_orders": [{"order": "the ground state's order (spins opposed in none of the Ir–Ir pairs at 5.92 Å, all at 5.96 Å and none at 5.99 Å)", "energy_meV_per_magnetic_atom": -1.2}, {"order": "spins opposed in all of the Ir–Ir pairs at 5.92 Å, all at 5.96 Å and none at 5.99 Å", "energy_meV_per_magnetic_atom": -0.6}, {"order": "parallel spins", "energy_meV_per_magnetic_atom": 0}, {"order": "spins opposed in all of the Ir–Ir pairs at 5.92 Å, none at 5.96 Å and none at 5.99 Å", "energy_meV_per_magnetic_atom": 1.0}]}, "structure": {"cell": {"a": 5.988, "b": 10.214, "c": 14.777, "beta": 92.25}, "sites": [["Ba", "4e", 0, 0.0056, 0.25], ["Ba", "8f", 0.0077, 0.3338, 0.5931], ["Bi", "4a", 0, 0, 0], ["Ir", "8f", 0.0158, 0.3354, 0.1665], ["O", "4e", 0, 0.4931, 0.25], ["O", "8f", 0.0384, 0.1735, 0.0955], ["O", "8f", 0.1948, 0.4039, 0.4277], ["O", "8f", 0.232, 0.0928, 0.9], ["O", "8f", 0.2422, 0.2676, 0.2619]], "relaxed_in": "r²SCAN", "starting_structure": "a measured one from the Crystallography Open Database"}, "ground_state": {"method": "r²SCAN", "program": "dft", "energy_above_hull_meV_per_atom": 7}, "notes_on_the_results": {"notes": ["By their coarse meshes of k-points, the list's energies can be several meV off.", "Spins are parallel out to 5.92 Å, and opposed in all of the Ir–Ir pairs at 5.96 Å and in none at 5.99 Å. The spins form alternating (010) layers, 1.7 to 3.4 Å apart.", "This is the lowest state found from ten collinear starts. The list's distances and energies, per Ir, are from rougher runs with fewer k-points, on the structure relaxed from parallel spins. With the full k-points, and relaxed only where that promised a gain, this state lies 1.1 meV per Ir below parallel spins. Relaxing this order promised next to no gain, so its structure is the one to which the parallel start relaxed. The list leaves out the state without moments, which lies at +19.7.", "In r²SCAN, a gap as narrow as this crystal's is often half the real one, or less."]}}